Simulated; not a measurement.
{"formula": "Ga2AsP", "space_group": "P-4m2", "property": "lattice thermal conductivity", "of": {"temperature_K": 600}, "method": {"name": "the phonons' Boltzmann equation with three-phonon, four-phonon and isotope scattering, and wave-like tunnelling between branches, on forces from r²SCAN", "program": "The DFT code, phono3py 4.13 and FourPhonon 1.3, with our own scripts for the force constants", "known_error": "In our test of r²SCAN near 300 K on 44 crystals that are bonded in three dimensions, it lay typically 13% above single crystals' measured values and 50% above polycrystals', and one in ten was off by a factor of 2."}, "notes": ["The conductivity is the ordered model's. Scattering by disorder is left out, so the disordered alloy's may be several times lower, above all where it mixes unlike masses.", "The conductivity is a mean over directions, for the perfect lattice as it is at 0 K, whether or not that survives to this temperature.", "The force constants were fitted to the forces in 128 randomly displaced supercells, with Born charges found by perturbation theory with r²SCAN.", "The strongest bonds set the cubic forces' share, which says little of a loosely held atom.", "The carriers' medians are weighted by the heat that each mode carries, and that of the free path needn't be the product of the other two. These medians follow whichever modes still carry the heat, so more scattering can raise them.", "Branches are counted from the lowest at each wavevector.", "The phonons' mesh has 3,757 wavevectors, and a listed mode's share of the heat is that of all its equivalent wavevectors together. The modes nearest Γ also stand for the longer waves that the mesh misses, so their shares, and those of the lowest frequencies, depend on the mesh. The four-phonon rates are sampled at random, so the lifetime and share of a mode that is scattered mostly that way can be far off.", "The grains' walls are taken to scatter every phonon.", "Wavevectors q are in the reciprocal axes of the conventional cell.", "The remaining notes are on the crystal's structure and ground state.", "The gap in r²SCAN is typically 20 to 30% too narrow, by our tests."], "values": {"conductivity_W_per_m_K": 20, "conductivity_by_axis_W_per_m_K": {"a": 21, "b": 21, "c": 18}, "isotopically_pure_conductivity_W_per_m_K": 20, "conductivity_in_100_nm_grains_W_per_m_K": 8.8, "lattice_thermal_diffusivity_mm2_per_s": 11, "isochoric_heat_capacity_MJ_per_m3_K": 1.88, "heat_carriers": {"median_free_path_nm": 180, "median_speed_km_per_s": 2.9, "median_lifetime_ps": 47, "percent_of_heat_capacity_that_carries_half_the_heat": 0.89}, "frequency_below_which_heat_is_carried_cm-1": {"50%": 55, "90%": 117}, "percent_of_heat_by_frequency_cm-1": {"0 to 20": 5, "20 to 40": 29, "40 to 60": 22, "60 to 80": 17, "80 to 100": 11, "100 to 120": 7, "120 to 140": 2, "140 to 160": 1, "160 to 180": 1, "over 180": 4}, "percent_of_heat_by_branch": {"1": 33, "2": 23, "3": 28, "4": 6, "5": 7, "6": 2, "7 to 12": 1}, "modes_that_carry_the_most_heat": [{"branch": 3, "at": "q = (1/17, 0, 0)", "equivalent_wavevectors": 4, "frequency_cm-1": 29, "speed_km_per_s": 5.6, "lifetime_ps": 220, "percent_of_heat": 3.5}, {"branch": 1, "at": "q = (1/17, 0, 0)", "equivalent_wavevectors": 4, "frequency_cm-1": 13, "speed_km_per_s": 2.6, "lifetime_ps": 950, "percent_of_heat": 3.4}, {"branch": 3, "at": "q = (1/17, 1/17, 0)", "equivalent_wavevectors": 4, "frequency_cm-1": 36, "speed_km_per_s": 5.1, "lifetime_ps": 300, "percent_of_heat": 3.3}, {"branch": 3, "at": "q = (1/17, 0, 1/13)", "equivalent_wavevectors": 8, "frequency_cm-1": 40, "speed_km_per_s": 5.8, "lifetime_ps": 97, "percent_of_heat": 2.7}, {"branch": 1, "at": "q = (2/17, 1/17, 1/13)", "equivalent_wavevectors": 16, "frequency_cm-1": 37, "speed_km_per_s": 3.2, "lifetime_ps": 160, "percent_of_heat": 2.1}, {"branch": 3, "at": "q = (0, 0, 1/13)", "equivalent_wavevectors": 2, "frequency_cm-1": 24, "speed_km_per_s": 5.2, "lifetime_ps": 340, "percent_of_heat": 2.0}, {"branch": 1, "at": "q = (1/17, 0, 1/13)", "equivalent_wavevectors": 8, "frequency_cm-1": 20, "speed_km_per_s": 2.9, "lifetime_ps": 290, "percent_of_heat": 2.0}, {"branch": 3, "at": "q = (1/17, 1/17, 1/13)", "equivalent_wavevectors": 8, "frequency_cm-1": 47, "speed_km_per_s": 5.3, "lifetime_ps": 89, "percent_of_heat": 1.9}], "heat_capacity_weighted_anharmonic_linewidth_percent_of_frequency": 1.3, "cubic_forces_at_classical_thermal_displacements_percent_of_harmonic": 22, "four_phonon_percent_of_heat_carrying_phonons_scattering": 15, "tunnelling_percent_of_conductivity": 0}, "structure": {"cell": {"a": 3.929, "c": 5.559}, "sites": [["Ga", "2g", 0, 0.5, 0.2585], ["As", "1a", 0, 0, 0], ["P", "1c", 0.5, 0.5, 0.5]], "relaxed_in": "r²SCAN", "starting_structure": "an ordered model of a disordered alloy, made by putting other elements into a structure from the Materials Project or the Crystallography Open Database and relaxing it with the learned potential PET-OMat"}, "ground_state": {"method": "r²SCAN", "program": "dft", "energy_above_hull_meV_per_atom": 8, "magnetic_order": "none"}, "notes_on_the_results": {"notes": ["The conductivity would be 19% higher without four-phonon scattering, and 2% lower in the relaxation-time approximation.", "Our own correction for the longest sound waves, which phono3py's mesh samples poorly, gives 10% of the conductivity.", "A separate calculation of its harmonic spectrum, by frozen waves, found no imaginary mode at its own wavevectors."]}, "run_times": {"this_property": ["Drawing of randomly displaced supercells: 1 s on 4 vCPUs (Intel Xeon).", "r²SCAN single point, 120 runs: from 6 s (16 atoms, 18 k-points) to 58 s (32 atoms, 12 k-points) on 4 vCPUs, summing to 41 min.", "r²SCAN single point, 12 runs: from 9 s (28 atoms, 20 k-points) to 18 s (32 atoms, 3×3×3 k-mesh) on 16 vCPUs (AMD EPYC), summing to 2.7 min.", "r²SCAN DFPT permittivity and Born charges with their ground state (4 atoms, 245 k-points, 1,183-point k-mesh for the density and further k-points of its own for the field's response): 43 s on 4 vCPUs (AMD EPYC).", "phono3py and FourPhonon, phonon Boltzmann transport with three-phonon scattering and randomly sampled four-phonon processes, after a fit of force constants to given forces (4 atoms, 3,757 three-phonon q-points): 2.2 min on 16 vCPUs (Intel Xeon).", "Together these used 4.1 vCPU-hours."]}}